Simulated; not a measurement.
{"material": "amorphous Ti₀.₆Ca₀.₄O₁.₆ on 4H-SiC", "family": "amorphous insulators on GaN and silicon carbide", "design": {"channel": "4H-SiC", "host": "Ti", "guest": "Ca", "share": 0.4, "nitrogen": 0}, "what": "one cell of amorphous Ti₀.₆Ca₀.₄O₁.₆", "formula": "Ca16Ti24O64", "method": "Quenched from the melt with the learned potential PET-MAD, which also gave the vibrations, and relaxed with its cell in r²SCAN (our DFT code). The gap with vibrations is from one snapshot, so its difference from the gap at rest is noisy. A gap is at Γ. It passes over one filled level for every 20 anions, and up to as many empty ones that are spread over fewer than ten atoms. The optical permittivity is from r²SCAN in VASP.", "check_against_measurements": {"summary": "Barriers for holes were compared with 18 photoemission values from three groups, mostly of simple oxides on GaN. A change of insulator within one group's values was 0.63 eV off, against 1.03 eV for predicting no change, but among the metal oxides alone it was hardly better than predicting no change. Barriers for electrons failed the same check (1.6 eV off, no better than no change), and oxynitrides, the interface's own dipole and the other properties are unchecked.", "properties": {"barrier for holes": {"bar": "missed, with an error in a change of 0.63 eV, where 0.5 was allowed and predicting no change gives 1.03", "least_change_taken_as_resolved": "0.65 eV"}}, "failed": {"barrier for electrons": "an error in a change of 1.63 eV, against a bar of 0.50 and 1.60 for predicting no change"}}, "known_limit": "Against 12 measured cases on GaN and SiC, ten of this method's conduction edges were within about 0.8 eV, as often high as low. MgO's was about 3 eV too low, and that of an oxide of Al and Ti 1.5 eV too high. So a change in the barrier for electrons between insulators was no better than predicting none.", "caveats": ["By our own rule, a cell is partly crystallised if its cations' strongest Bragg peak is over half a perfect crystal's. Glassy ones have 0.15 to 0.4 of it, and some lie between.", "The hybrid's gaps of these glasses can miss those of real films by about 2 eV either way. Silica's is 9.9 eV against a measured 8.9 (Afanas'ev and Stesmans, 2000), and MgO's barriers on GaN are 2.3 eV for holes and 0.1 for electrons, against a measured 1.2 and 2.8 (Supardan and colleagues, 2019)."], "quench_ps": 14.1, "partly_crystallised": false, "density_g_cm3": 3.256, "optical_permittivity_zz": 3.814, "gap_ev": {"r2scan": 3.59, "hse06": 4.788, "dielectric_dependent_pbe0": 5.673, "dielectric_dependent_pbe0_with_vibrations": 5.576}, "cations": {"Ca": {"anions_around": 6.75, "median_bond_angstrom": 2.407}, "Ti": {"anions_around": 5.167, "median_bond_angstrom": 1.92}}, "largest_force_left_ev_angstrom": 0.027, "structure_from_learned_potential": {"lattice_angstrom": [[11.464, 0.0, 0.0], [0.0, 11.464, 0.0], [0.0, 0.0, 11.464]], "sites_fractional": [["O", 0.1533, 0.9054, 0.4612], ["O", 0.7238, 0.0864, 0.97], ["O", 0.8072, 0.0694, 0.7037], ["O", 0.2335, 0.4186, 0.1628], ["O", 0.3076, 0.2948, 0.5514], ["O", 0.0407, 0.848, 0.0743], ["Ti", 0.3453, 0.7021, 0.9031], ["Ti", 0.837, 0.6989, 0.7713], ["Ti", 0.6301, 0.0811, 0.6385], ["O", 0.4353, 0.6317, 0.7635], ["Ti", 0.2505, 0.4023, 0.014], ["O", 0.4035, 0.8327, 0.4046], ["O", 0.685, 0.6377, 0.7138], ["Ti", 0.2031, 0.1948, 0.6262], ["Ti", 0.6999, 0.2472, 0.9632], ["O", 0.5028, 0.6819, 0.9944], ["Ca", 0.907, 0.4831, 0.013], ["Ti", 0.5922, 0.0256, 0.0945], ["O", 0.6472, 0.2395, 0.6249], ["O", 0.0996, 0.3965, 0.399], ["Ca", 0.3667, 0.936, 0.5781], ["Ca", 0.5341, 0.1243, 0.3594], ["Ti", 0.887, 0.8192, 0.2626], ["O", 0.6082, 0.8775, 0.0248], ["O", 0.3385, 0.0779, 0.4255], ["O", 0.503, 0.4142, 0.1212], ["Ca", 0.1359, 0.5525, 0.2657], ["O", 0.5283, 0.8014, 0.6289], ["O", 0.8506, 0.5426, 0.8341], ["O", 0.786, 0.8388, 0.371], ["Ca", 0.1094, 0.7178, 0.6839], ["O", 0.9256, 0.2715, 0.2479], ["O", 0.3706, 0.5011, 0.9465], ["O", 0.686, 0.5825, 0.0598], ["Ti", 0.7598, 0.2817, 0.2234], ["O", 0.2687, 0.4574, 0.7404], ["Ca", 0.7269, 0.3357, 0.4726], ["O", 0.5147, 0.3189, 0.4418], ["O", 0.1889, 0.6685, 0.8606], ["Ca", 0.0626, 0.05, 0.1409], ["O", 0.0624, 0.5301, 0.6728], ["O", 0.7898, 0.3344, 0.0644], ["O", 0.9168, 0.9902, 0.9331], ["Ti", 0.0198, 0.2627, 0.3772], ["Ti", 0.4628, 0.2489, 0.092], ["Ca", 0.8327, 0.0378, 0.4292], ["Ca", 0.5312, 0.4925, 0.3143], ["O", 0.9051, 0.2316, 0.4846], ["O", 0.0558, 0.5983, 0.0887], ["O", 0.7131, 0.4109, 0.293], ["Ti", 0.1287, 0.8312, 0.3257], ["O", 0.9691, 0.7319, 0.8943], ["Ti", 0.12, 0.4333, 0.7762], ["Ti", 0.4303, 0.4495, 0.7825], ["O", 0.093, 0.2844, 0.7115], ["O", 0.9674, 0.9557, 0.2841], ["O", 0.5595, 0.969, 0.2367], ["O", 0.5491, 0.2546, 0.9364], ["O", 0.7736, 0.3145, 0.833], ["O", 0.1134, 0.1427, 0.5034], ["O", 0.137, 0.1732, 0.2871], ["O", 0.0038, 0.7222, 0.3137], ["Ti", 0.1969, 0.0548, 0.3856], ["Ca", 0.5969, 0.823, 0.4139], ["O", 0.7723, 0.8336, 0.8532], ["O", 0.371, 0.8412, 0.8507], ["O", 0.6087, 0.0057, 0.7866], ["Ti", 0.4804, 0.2857, 0.5936], ["O", 0.7958, 0.4282, 0.6295], ["Ca", 0.8923, 0.2528, 0.6803], ["Ti", 0.117, 0.7114, 0.0059], ["O", 0.3288, 0.5224, 0.3767], ["Ti", 0.7708, 0.001, 0.8388], ["O", 0.6506, 0.0049, 0.5043], ["O", 0.4733, 0.1134, 0.6162], ["O", 0.9162, 0.7445, 0.6571], ["O", 0.2599, 0.0757, 0.7031], ["Ti", 0.3526, 0.6802, 0.4285], ["O", 0.1023, 0.4156, 0.9379], ["O", 0.515, 0.4567, 0.6409], ["Ca", 0.2193, 0.4804, 0.5449], ["O", 0.5598, 0.7136, 0.2303], ["Ti", 0.7326, 0.4611, 0.7619], ["O", 0.2027, 0.9521, 0.2437], ["O", 0.5152, 0.6328, 0.4721], ["O", 0.2686, 0.7392, 0.0523], ["O", 0.7269, 0.176, 0.3397], ["O", 0.3186, 0.2609, 0.9995], ["Ti", 0.543, 0.5206, 0.0065], ["Ca", 0.5656, 0.8169, 0.8319], ["Ti", 0.6363, 0.7333, 0.0997], ["Ca", 0.4134, 0.1201, 0.8454], ["O", 0.4535, 0.0686, 0.0415], ["Ca", 0.3824, 0.8528, 0.2001], ["O", 0.8063, 0.793, 0.1164], ["O", 0.2647, 0.6812, 0.5559], ["O", 0.5858, 0.4688, 0.8632], ["O", 0.4203, 0.2953, 0.7556], ["Ti", 0.9048, 0.8443, 0.9864], ["Ca", 0.2937, 0.3191, 0.3368], ["O", 0.6285, 0.1931, 0.136], ["Ti", 0.5369, 0.6459, 0.6356], ["O", 0.2388, 0.7215, 0.3015], ["O", 0.4127, 0.2156, 0.231]]}, "structure_after_r2scan": {"lattice_angstrom": [[11.521, -0.305, -0.212], [-0.305, 10.889, 0.661], [-0.212, 0.661, 11.491]], "sites_fractional": [["O", 0.1144, 0.8574, 0.4591], ["O", 0.6799, 0.1349, 0.9451], ["O", 0.8057, 0.0781, 0.7236], ["O", 0.1922, 0.3786, 0.188], ["O", 0.317, 0.2745, 0.5668], ["O", 0.0272, 0.8469, 0.1023], ["Ti", 0.3366, 0.7304, 0.9147], ["Ti", 0.8582, 0.7258, 0.7799], ["Ti", 0.658, 0.0678, 0.6189], ["O", 0.4624, 0.5955, 0.7288], ["Ti", 0.2498, 0.4028, 0.0491], ["O", 0.4072, 0.8584, 0.392], ["O", 0.7148, 0.6654, 0.7027], ["Ti", 0.1988, 0.1513, 0.6223], ["Ti", 0.6729, 0.3105, 0.9496], ["O", 0.5086, 0.6936, 0.9744], ["Ca", 0.9598, 0.4897, 0.0038], ["Ti", 0.6037, 0.0456, 0.0913], ["O", 0.6626, 0.2304, 0.5777], ["O", 0.1192, 0.383, 0.4255], ["Ca", 0.3757, 0.9039, 0.5822], ["Ca", 0.589, 0.1631, 0.3418], ["Ti", 0.8538, 0.7408, 0.2892], ["O", 0.6333, 0.9022, 0.0224], ["O", 0.2708, 0.0856, 0.4648], ["O", 0.4274, 0.4028, 0.1371], ["Ca", 0.1416, 0.5443, 0.2711], ["O", 0.5521, 0.8076, 0.6036], ["O", 0.8766, 0.5591, 0.8301], ["O", 0.7447, 0.6821, 0.3827], ["Ca", 0.1202, 0.7129, 0.6593], ["O", 0.9313, 0.397, 0.2341], ["O", 0.3443, 0.5439, 0.9687], ["O", 0.616, 0.5565, 0.1184], ["Ti", 0.7836, 0.3132, 0.2016], ["O", 0.3219, 0.402, 0.7663], ["Ca", 0.7254, 0.4135, 0.4788], ["O", 0.4965, 0.3285, 0.4283], ["O", 0.1839, 0.7155, 0.8584], ["Ca", 0.977, 0.0572, 0.1643], ["O", 0.1176, 0.5048, 0.6883], ["O", 0.7918, 0.3698, 0.0403], ["O", 0.8721, 0.0048, 0.9911], ["Ti", 0.9969, 0.3034, 0.3645], ["Ti", 0.4329, 0.2317, 0.101], ["Ca", 0.8769, 0.048, 0.4358], ["Ca", 0.517, 0.5105, 0.2958], ["O", 0.888, 0.2632, 0.4711], ["O", 0.1093, 0.6045, 0.0792], ["O", 0.6858, 0.3634, 0.2997], ["Ti", 0.0957, 0.8188, 0.3082], ["O", 0.9676, 0.7474, 0.9223], ["Ti", 0.1675, 0.3864, 0.7906], ["Ti", 0.4869, 0.4186, 0.7798], ["O", 0.1135, 0.2481, 0.7178], ["O", 0.9134, 0.8977, 0.3079], ["O", 0.5958, 0.9906, 0.2414], ["O", 0.4979, 0.3329, 0.946], ["O", 0.7615, 0.3255, 0.8181], ["O", 0.0646, 0.0775, 0.5499], ["O", 0.0448, 0.1541, 0.3258], ["O", 0.994, 0.6702, 0.3134], ["Ti", 0.1361, 0.0311, 0.4173], ["Ca", 0.6031, 0.8354, 0.3964], ["O", 0.7769, 0.8388, 0.8678], ["O", 0.397, 0.8428, 0.8056], ["O", 0.6057, 0.9945, 0.7748], ["Ti", 0.4823, 0.2476, 0.5753], ["O", 0.8438, 0.4551, 0.6241], ["Ca", 0.9101, 0.2624, 0.6701], ["Ti", 0.1202, 0.7513, 0.0046], ["O", 0.3244, 0.5296, 0.364], ["Ti", 0.7453, 0.0168, 0.8626], ["O", 0.6964, 0.0093, 0.4866], ["O", 0.4918, 0.0817, 0.5732], ["O", 0.9461, 0.785, 0.6702], ["O", 0.2711, 0.0419, 0.7123], ["Ti", 0.3523, 0.6941, 0.4074], ["O", 0.1179, 0.4008, 0.9399], ["O", 0.6037, 0.461, 0.6471], ["Ca", 0.2529, 0.4693, 0.5549], ["O", 0.5216, 0.7386, 0.2184], ["Ti", 0.7576, 0.4857, 0.7379], ["O", 0.152, 0.9794, 0.2567], ["O", 0.5096, 0.6322, 0.4585], ["O", 0.2792, 0.8105, 0.0311], ["O", 0.8192, 0.1575, 0.2472], ["O", 0.2889, 0.2488, 0.0243], ["Ti", 0.5082, 0.5099, 0.01], ["Ca", 0.5844, 0.7845, 0.8047], ["Ti", 0.6091, 0.736, 0.1009], ["Ca", 0.4292, 0.0577, 0.837], ["O", 0.4508, 0.0639, 0.0436], ["Ca", 0.3522, 0.938, 0.2078], ["O", 0.7898, 0.7473, 0.1308], ["O", 0.2819, 0.6852, 0.5427], ["O", 0.6209, 0.491, 0.8818], ["O", 0.493, 0.2596, 0.7379], ["Ti", 0.884, 0.8389, 0.0146], ["Ca", 0.3035, 0.2957, 0.3493], ["O", 0.6125, 0.2253, 0.1209], ["Ti", 0.5619, 0.6407, 0.6119], ["O", 0.227, 0.7431, 0.2864], ["O", 0.4028, 0.161, 0.2455]]}, "run_times": ["r²SCAN and HSE06 on the channel's crystal in our DFT code (8 atoms): 8 s on 16 vCPUs (Intel Xeon).", "melt, quench and vibrations of the glass with PET-MAD, 6 runs (104 atoms): 1,650 to 1,858 s each on 4 vCPUs (AMD EPYC).", "r²SCAN relaxation of the glass in our DFT code, 6 runs (104 atoms): 216 to 1,390 s each on 16 vCPUs (AMD EPYC, Intel Xeon).", "levels of the glass in our DFT code, once with HSE06 and twice with dielectric-dependent PBE0, 6 runs (104 atoms): 281 to 527 s each on 16 vCPUs (AMD EPYC, Intel Xeon).", "melt and quench of the insulator on the channel with PET-MAD, 10 runs (279 atoms): 1,044 to 2,653 s each on 16 vCPUs (AMD EPYC, Intel Xeon).", "r²SCAN relaxation of the stack in our DFT code, 10 runs (375 atoms): 287 to 959 s each on 16 vCPUs (Intel Xeon)."]}